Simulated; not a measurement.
{"formula": "K3Br2Cl", "space_group": "P-3m1", "property": "electric field gradients and quadrupole couplings", "method": {"name": "r²SCAN+rVV10", "program": "dft", "known_error": "In our tests on 74 crystals, 83 quadrupole couplings of various elements lay typically 10% from the measured ones, and within 25% four times in five, though small ones can be far off."}, "notes": ["The gradients are for atoms at rest. Vzz is the tensor's principal value of largest size. A coupling is the size of eQVzz/h, for the isotope's tabulated quadrupole moment Q (Stone, IAEA, INDC(NDS)-0833, 2021). A site's number counts its element's sites in the structure's order.", "The remaining notes are on the crystal's structure and ground state.", "The gap of a halide in r²SCAN+rVV10 is typically 25 to 35% too narrow, by our tests."], "values": {"sites": {"K1": {"Vzz_1e21_V_per_m2": -0.24, "asymmetry": 0.0, "isotope": "39K", "quadrupole_coupling_size_MHz": 0.344, "highest_NQR_line_MHz": 0.172}, "K2": {"Vzz_1e21_V_per_m2": 0.151, "asymmetry": 0.0, "isotope": "39K", "quadrupole_coupling_size_MHz": 0.22, "highest_NQR_line_MHz": 0.11}, "Br": {"Vzz_1e21_V_per_m2": 0.84, "asymmetry": 0.0, "isotope": "79Br", "quadrupole_coupling_size_MHz": 6.25, "highest_NQR_line_MHz": 3.13}, "Cl": {"Vzz_1e21_V_per_m2": -0.66, "asymmetry": 0.0, "Vzz_axis": "along c", "isotope": "35Cl", "quadrupole_coupling_size_MHz": 1.31, "highest_NQR_line_MHz": 0.657}}}, "structure": {"cell": {"a": 4.551, "c": 11.153}, "sites": [["K", "1a", 0, 0, 0], ["K", "2d", "1/3", "2/3", 0.3444], ["Br", "2d", "1/3", "2/3", 0.8277], ["Cl", "1b", 0, 0, 0.5]], "relaxed_in": "r²SCAN+rVV10", "starting_structure": "a calculated one from the Open Quantum Materials Database"}, "ground_state": {"method": "r²SCAN+rVV10", "program": "dft", "energy_above_hull_meV_per_atom": 2, "magnetic_order": "none"}, "notes_on_the_results": {"notes": ["By Löwdin's projections, Cl's p orbital along the axis of Vzz holds 1.94 electrons, and the two across it 1.94 each on average. These counts move charge from anions to cations, so they compare only between sites with like neighbours, and to about 0.03 electron. In our tests an imbalance of under 0.2 electron followed the gradient poorly."]}, "run_times": {"this_property": ["r²SCAN+rVV10 single point with electric field gradients (6 atoms, 243 k-points): 6 s on 4 vCPUs (AMD EPYC).", "r²SCAN+rVV10 single point (6 atoms, 243 k-points): 7 s on 4 vCPUs (AMD EPYC).", "Together these used 52 vCPU-seconds."]}}